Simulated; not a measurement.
{"formula": "GaCl3", "space_group": "C2/m", "property": "orbital make-up of the electronic states", "method": {"name": "r²SCAN+rVV10, with Löwdin's projections of the states", "program": "our DFT code", "known_error": "In our tests on 61 crystals, our DFT code and VASP agreed within 0.05 eV on a centre and 1 point on a share nine times in ten, but another choice of orbitals often changes a share by 10 to 60% of itself, and typically moves a centre by 0.1 eV, or by 0.3 for an early metal's d and 0.7 for a metal's p."}, "notes": ["Our DFT code projects the states on free atoms' orbitals, made orthogonal by Löwdin's method, and our own script averages over energy, so counts and shares are approximate.", "A shell's centre is the mean energy of the middle 80% of its filled states, over all its element's atoms, and its marks are the means around their 10% and 90% points. Its count includes its share of the bonds, so a formally empty shell has one too.", "Energies are from the valence-band top, and states are counted down to −17 eV. A shell may have gaps between its marks, so its centre is a mean and needn't be a level. Weight in a distant band can pull a mark far out, and the centre too.", "The shares of the highest filled and the lowest empty state are means over any states that are degenerate with them. Those within 0.3 eV can differ, since a flatter band nearby can outweigh that state.", "The rest of the states lies in shells that aren't named, such as most elements' outer s, or in no orbital, as between the atoms.", "The remaining notes are on the crystal's structure and ground state.", "In a crystal of molecules, the gap in r²SCAN+rVV10 was typically 35 to 45% narrower than by G₀W₀ in our tests."], "structure": {"cell": {"a": 11.917, "b": 6.742, "c": 6.959, "beta": 125.58}, "sites": [["Ga", "4i", 0.1599, 1, 0.0875], ["Cl", "4g", 0, 0.2414, 0], ["Cl", "4i", 0.1937, 1, 0.8192], ["Cl", "4i", 0.3231, 1, 0.4498]], "relaxed_in": "r²SCAN+rVV10", "starting_structure": "a calculated one from the Materials Project"}, "values": {"filled_shells": {"Ga 4s": {"electrons_per_atom": 0.9, "centre_eV": -7.4, "lower_mark_eV": -15.0, "upper_mark_eV": -4.4}, "Ga 4p": {"electrons_per_atom": 1.5, "centre_eV": null, "lower_mark_eV": null, "upper_mark_eV": -1.5}, "Cl 3p": {"electrons_per_atom": 5.3, "centre_eV": -1.44, "lower_mark_eV": -4.0, "upper_mark_eV": -0.2}}, "shares_within_0.3_eV_of_the_valence_band_top_percent": {"Cl 3p": 98, "Ga 4p": 1, "the rest": 1}, "shares_within_0.3_eV_of_the_conduction_band_bottom_percent": {"Ga 4s": 53, "Cl 3p": 33, "Ga 4p": 1, "the rest": 12}, "shares_of_the_highest_filled_state_percent": {"Cl 3p": 99, "Ga 4p": 1, "the rest": 1}, "shares_of_the_lowest_empty_state_percent": {"Ga 4s": 56, "Cl 3p": 31, "the rest": 13}}, "ground_state": {"method": "r²SCAN+rVV10", "program": "our DFT code", "energy_above_hull_meV_per_atom": 0, "magnetic_order": "none"}, "notes_on_the_results": {"notes": ["Part of Ga 4p lies far down, among the s bands, which pull its lower mark down to −14.9 eV, and can pull its centre too, which comes out at −6.77 eV, so neither is given as a value.", "The remaining notes are on the crystal's structure and ground state.", "The crystal's relaxation began in space group P-1 with 8 atoms in the primitive cell, and ended within 0.03 Å of the higher symmetry of space group C2/m."]}, "run_times": {"this_property": ["Our DFT code, r²SCAN+rVV10 single point with density of states (8 atoms, 5×5×5 k-mesh, 10×10×10 k-mesh for the density of states): 27 s on 16 vCPUs (AMD EPYC)."]}}